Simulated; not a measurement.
{"formula": "Y2ScGe2", "space_group": "P4/mbm", "property": "optical response and colour of a metal", "method": {"name": "r²SCAN", "program": "dft", "known_error": "In our tests on 21 metals, its reflectance near 633 nm missed the measured one by 4 percentage points in the median, but by 19 to 28 in copper, TiN and AuAl₂, and in an earlier test by 38 in VN."}, "notes": ["The spectrum is that of independent particles, without local fields or spin–orbit coupling. The free electrons' damping isn't calculated, but taken as 0.1 eV. The transitions between bands are smeared by 0.1 eV, and their lifetimes, which would smooth peaks and dips, are left out.", "A reflectance is a flat surface's at normal incidence, and the colour is that of its mirror reflection in daylight. They and ε are means over polarisations. The film is free-standing and has that mean ε, and the sunlight is AM1.5G. The sphere is far smaller than the wavelength, and a value for a range is a mean over photon energy.", "These are the figures of the magnetic order that is given, and can change much with that order. The plasma energy and colour can be far off if the moments are false.", "The lowest plasmon is taken as the first energy at which ε₁ rises through zero with an ε₂ under 2, or under 5 if that zero is sharp. The strongest peak of energy loss can lie far higher. Over 8 eV ε₁ often grazes zero, so the plasmon can be many eV wide, and another zero could have counted. Its energy hasn't been tested against measurement."], "caution": "The crystal's structure or ground state is in some doubt; see the notes after the results.", "structure": {"cell": {"a": 7.336, "c": 4.261}, "sites": [["Y", "4g", 0.1737, 0.6737, 0], ["Sc", "2b", 0, 0, 0.5], ["Ge", "4h", 0.3724, 0.8724, 0.5]], "relaxed_in": "r²SCAN", "starting_structure": "a calculated one from the Alexandria database"}, "values": {"unscreened_plasma_energy_of_free_electrons_eV": 2.53, "least_unscreened_plasma_energy_over_polarisations_eV": 1.74, "polarisation_of_plasmon_and_onset": "across c", "lowest_plasmon_eV": 15.17, "interband_onset_eV": null, "reflectance_percent": {"450 nm": 45, "550 nm": 45, "633 nm": 45, "650 nm": 44}, "permittivity_at_633_nm": {"ε1": 8.2, "ε2": 16}, "interband_ε2": {"0.5 eV": 18, "0.75 eV": 18, "1 eV": 18, "1.25 eV": 19, "1.5 eV": 18, "2 eV": 16, "3 eV": 12, "5 eV": 11}, "colour_CIELAB": {"L*": 73, "a*": -1, "b*": 1, "C*": 2}, "sunlight_absorbed_by_an_opaque_piece_percent": 53, "daylight_through_a_10_nm_film_percent": 28, "width_of_hyperbolic_range_eV": 0.0, "absorption_of_a_small_sphere_in_water_um2_per_um3": {"400 to 700 nm": 15, "700 to 1350 nm": 5.3}, "mean_interband_ε2_from_800_to_2500_nm": 18}, "ground_state": {"method": "r²SCAN", "program": "dft", "energy_above_hull_meV_per_atom": 36, "magnetic_order": "ferromagnetic"}, "notes_on_the_results": {"notes": ["The free electrons' plasma energy is 2.53 eV (2.8 across c and 1.7 along c). The plasmon is given for light polarised across c, where the crystal conducts best. That polarisation's ε₁ first rises through zero at 0.61 eV, but with an ε₂ of 22 that is too damped to count as a plasmon. The lowest zero that is sharp, or has little loss, is the plasmon at 15.17 eV.", "Up to 8 eV, the mean ε₂ of the transitions between bands has a local peak of 12 at 5.2 eV. For light polarised across c, the ε₂ of the transitions between bands is already over 1 at 0.3 eV, the lowest energy that is looked at, so no onset is given. A clear window, in which it stays under 1 just above the plasmon, is looked for only where the plasmon lies under 5 eV.", "At 633 nm, depending on the polarisation, it reflects 44% across c and 47% along c, a contrast of 3 points.", "The absorption of a small sphere of it in water has no strong, clear peak between 0.5 and 5 eV, but rises to 40 μm² per μm³ by 5 eV. The sphere's plasmon needs ε₁ near −3.5 and a small ε₂.", "From 0.32 eV to 0.60 eV, ε₁ is negative for one polarisation and positive for another. But to count as hyperbolic it has to be larger in size than ε₂ in both, and no such range is 0.05 eV wide. Within that stretch it comes nearest at 0.42 eV, where ε is −21 + 32i across c and 11 + 16i along c.", "The remaining notes are on the crystal's structure and ground state.", "DFT often gives a metal weak moments that the real one lacks, so this one's may not be real."]}, "run_times": {"this_property": ["r²SCAN single point with independent-particle optics (10 atoms, 384 k-points, 96-point k-mesh for the optics, 157 bands, k·p interpolation between the k-points, spin-polarised): 39 s on 16 vCPUs (AMD EPYC)."]}}